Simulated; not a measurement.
{"formula": "Mg3In4Bi", "space_group": "C2/m", "property": "plasma frequency and Fermi velocity", "method": {"name": "r²SCAN", "program": "The DFT code and BoltzTraP2 26.3.1", "known_error": "In our tests on 28 metals, its plasma frequencies missed the measured ones by 13% in the median and were mostly too high, most of all in the magnets Fe and FeSn, at 1.7 and 2.6 times the measured."}, "notes": ["BoltzTraP2 interpolated the bands from 6188 irreducible k-points. The sums over the Fermi surface are at 300 K, without spin–orbit coupling. The plasma frequency is Drude's, unscreened. All electrons are taken to have one mean free path λ, which isn't calculated. Correlations that make electrons heavier are left out."], "structure": {"cell": {"a": 21.524, "b": 3.363, "c": 5.445, "beta": 89.16}, "sites": [["Mg", "2a", 0, 0, 0], ["Mg", "4i", 0.1282, 0, 0.588], ["In", "4i", 0.2507, 0, 0.2516], ["In", "4i", 0.3757, 0, 0.9186], ["Bi", "2d", 0, 0.5, 0.5]], "relaxed_in": "r²SCAN", "starting_structure": "a calculated one from the Alexandria database"}, "values": {"plasma_frequency_eV": 7.05, "rms_fermi_velocity_1e5_m_per_s": 10.4, "resistivity_times_mean_free_path_1e-16_ohm_m2": 11.2, "lowest_plasma_frequency_eV": 5.55, "highest_plasma_frequency_eV": 7.75, "resistivity_times_mean_free_path_along_best_axis_1e-16_ohm_m2": 9.63, "resistivity_times_mean_free_path_along_worst_axis_1e-16_ohm_m2": 15.8}, "ground_state": {"method": "r²SCAN", "program": "dft", "energy_above_hull_meV_per_atom": 93, "magnetic_order": "none"}, "notes_on_the_results": {"notes": ["The plasma frequency is 7.75 eV along b, 7.62 at 34° from [10−1] and 5.55 at 28° from [101], with a root mean square of 7.05. On their own k-mesh, these sums have 0.43 states per eV and atom at the Fermi level.", "The resistivity times λ is 9.63 × 10⁻¹⁶ Ω m² at 34° from [10−1], 9.81 along b and 15.8 at 28° from [101], with a harmonic mean of 11.2."]}, "run_times": {"this_property": ["r²SCAN single point with band energies, 11 runs (8 atoms, 288 k-points): from 11 s (bands at 128 k-points) to 38 s (bands at 2,062 k-points) on 16 vCPUs (AMD EPYC), summing to 3.9 min.", "BoltzTraP2, band interpolation and Boltzmann transport, 4 runs (8 atoms, 7 bands): from 15 s (128 irreducible k-points) to 33 s (2,153 irreducible k-points) on 4 vCPUs (Intel Xeon), summing to 79 s.", "BoltzTraP2, band interpolation and Boltzmann transport (8 atoms, 7 bands, 6,188 irreducible k-points): 2.0 min on 32 vCPUs (AMD EPYC).", "Together these used 2.2 vCPU-hours."]}}